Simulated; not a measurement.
{"formula": "K3PuZr2Te6", "space_group": "C2/m", "property": "electric field gradients and quadrupole couplings", "method": {"name": "r²SCAN+rVV10", "program": "dft", "known_error": "In our tests on 74 crystals, none a known magnet or with a U, 83 quadrupole couplings lay typically 10% from the measured ones, but small ones can be far off, and in four salts with nearly degenerate d orbitals Fe's Mössbauer splittings were mostly 1.6 to 3 times too large."}, "notes": ["The gradients are for atoms at rest. Vzz is the tensor's principal value of largest size. A coupling is the size of eQVzz/h, for the isotope's tabulated quadrupole moment Q (Stone, IAEA, INDC(NDS)-0833, 2021). A site's number counts its element's sites in the structure's order.", "Spin–orbit coupling is left out, which can move the gradients at and beside Pu and Te. In our tests it moved some heavy elements' by next to nothing, and Bi's in Bi₂Se₃ by over half.", "The gradients are those of the magnetic state, whose order, uneven filling of the orbitals or slight distortion can give a site a gradient or an asymmetry that the structure's symmetry forbids. Where it makes a site's atoms differ, the largest is given. An NQR line leaves out the hyperfine field of that order, which would split it.", "The remaining notes are on the crystal's structure and ground state.", "A partly filled 5f shell has several states in r²SCAN, and a calculation can end in one that is up to 0.1 eV per atom above the lowest, with another gap and another ranking of the magnetic orders. In our tests, r²SCAN's volumes for metals with moments on plutonium ran from 6% too small to 10% too large.", "The ground state's moments on plutonium are the spins alone, without the orbital moments that spin–orbit coupling brings. The real moments on plutonium, and their order, may be quite different, and in many such metals they vanish.", "DFT can miss strong correlation in the 5f bands of plutonium, so the real states at the Fermi level may be quite different.", "r²SCAN+rVV10 can give a metal moments that are too large, or that the real one lacks, and can choose the wrong order."], "caution": "Some of these results are doubtful; see the notes after them.", "structure": {"cell": {"a": 7.481, "b": 12.974, "c": 8.538, "beta": 107.08}, "sites": [["K", "2a", 0, 0, 0], ["K", "4g", 0, 0.3398, 0], ["Pu", "2d", 0, 0.5, 0.5], ["Zr", "4h", 0, 0.1682, 0.5], ["Te", "4i", 0.2176, 0, 0.7063], ["Te", "8j", 0.2457, 0.3247, 0.7096]], "relaxed_in": "r²SCAN+rVV10", "starting_structure": "a calculated one from the Alexandria database"}, "values": {"sites": {"K1": {"Vzz_1e21_V_per_m2": -1.36, "asymmetry": 0.11, "Vzz_axis": "along c", "isotope": "39K", "quadrupole_coupling_size_MHz": 1.99, "highest_NQR_line_MHz": 0.997}, "K2": {"Vzz_1e21_V_per_m2": -1.15, "asymmetry": 0.27, "Vzz_axis": "at 42° to its shortest bond (to Te)", "isotope": "39K", "quadrupole_coupling_size_MHz": 1.68, "highest_NQR_line_MHz": 0.85}, "Pu": {"Vzz_1e21_V_per_m2": null}, "Zr": {"Vzz_1e21_V_per_m2": -2.65, "asymmetry": 0.07, "isotope": "91Zr", "quadrupole_coupling_size_MHz": 11.3, "highest_NQR_line_MHz": 3.38}, "Te1": {"Vzz_1e21_V_per_m2": -6.94, "asymmetry": 0.37}, "Te2": {"Vzz_1e21_V_per_m2": -6.56, "asymmetry": 0.34}}}, "ground_state": {"method": "r²SCAN+rVV10", "program": "dft", "energy_above_hull_meV_per_atom": 12, "magnetic_order": "antiferromagnetic", "kind_of_order_is_decided_in_this_method": false}, "notes_on_the_results": {"notes": ["In 10²¹ V/m², Vzz comes out as +12.2 (asymmetry 0.08) at Pu. That isn't given as a value, since the f shell may be partly filled, and this calculation can't be relied on for which of its orbitals are filled.", "At Zr, Te1 and Te2, a coarser mesh of k-points may change the gradient by up to a quarter, or by 0.04 × 10²¹ V/m² where it is small.", "The remaining notes are on the crystal's structure and ground state.", "The magnetic order is undecided, since the lowest states are too close to rank with confidence.", "Spin–orbit coupling takes the ground state's density of states at the Fermi level from 0.34 to 0.43 per eV per atom."]}, "run_times": {"this_property": ["r²SCAN+rVV10 single point with electric field gradients, 2 runs (24 atoms, spin-polarised): 5.5 min (147 k-points) and 21 min (300 k-points) on 16 vCPUs (Intel Xeon)."]}}